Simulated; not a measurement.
{"material": "amorphous Ta₃₉Al₃₇Zr₂₄ oxide", "family": "amorphous high-κ oxides", "design": {"base": "Zr", "second": "Al", "second_percent": 37, "third": "Ta", "third_percent": 39, "fourth": null, "fourth_percent": 0, "nitrogen": 0}, "nominal_atomic_percent": {"Al": 12.29, "O": 66.78, "Ta": 12.96, "Zr": 7.97}, "method": "One cell of this glass, which learned potentials quenched from the melt and DFT then relaxed. One cell's values scatter about the glass's. Springs kept the hot anions from pairing. So fast a quench leaves more disorder than a real glass has, and the composition may really crystallise or unmix. VASP then calculated the cells in r²SCAN+rVV10 at one k-point, without spin. A cell counts as relaxed if no force is over 0.15 eV/Å. A learned potential proposes how the ions follow a strain or a field, and directions in which it slides are pinned. That can leave one cell's modulus a fifth too high. The moduli are Voigt's averages, an upper bound. Neighbours are counted within 1.32 times the cation's usual distance to its three nearest anions, and their means are over the cations. The mean bond length averages each kind of bond's median. The formation energy is from the elements' crystals and molecules, whose runs had their own cutoff and k-meshes, with no correction. The electrons' responses are plain r²SCAN's. The spectrum is of independent electrons on a finer mesh, with the empty bands raised by HSE06's shift. Tauc's line is fitted where α is 30,000 to 200,000 per cm, and no gap is given where it ends well below the cells' lowest transitions. The index is at 633 nm, from ε∞ in a finite field, with that spectrum's dispersion.", "check_against_measurements": {"summary": "Against measurements on dense films and bulk glasses of oxides and oxynitrides, this method's mean error, and its root-mean-square error in a change, were: density 1% low and 5% (45 cases); Young's modulus 18% low and 21% (29 cases); index 1% high and 3% (34 cases); dielectric constant κ 3% low and 37% (76 cases); Tauc gap 13% low and 23% (31 cases, and 1 with no value). Over amorphous materials of all sorts, they were 1% high and 2% for 50 bond lengths, and 1% high and 13% for 53 coordination numbers. No formation energy or thermal conductivity was compared.", "properties": {"density": {"bar": "met", "least_change_taken_as_resolved": "12%"}, "Young's modulus": {"bar": "missed, with an error in a change of 21% (23% among films), against a bar of 11% and 64% for predicting no change", "least_change_taken_as_resolved": "26%"}, "refractive index": {"bar": "missed, with an error in a change of 4.1% among films, against a bar of 3.5% and 19% for predicting no change", "least_change_taken_as_resolved": "7%"}, "dielectric constant κ": {"bar": "missed, with an error in a change of 37% (45% among films), against a bar of 15% and 90% for predicting no change", "least_change_taken_as_resolved": "57%"}, "Tauc gap": {"bar": "missed, with an error in a change of 23%, against a bar of 9% and 39% for predicting no change", "least_change_taken_as_resolved": "26%"}, "mean bond length": {"bar": "missed, with an error in a change of 2.7% among films, against a bar of 2% and 22% for predicting no change", "least_change_taken_as_resolved": "4%"}, "mean coordination number": {"bar": "missed, with an error in a change of 13% (15% among films), against a bar of 10% and 69% for predicting no change", "least_change_taken_as_resolved": "17%"}}}, "atoms_in_the_cell": {"Al": 13, "O": 68, "Ta": 13, "Zr": 8}, "density_g_per_cm3": 6.131, "youngs_modulus_gpa": 127.284, "mean_coordination": 5.706, "mean_bond_length_angstrom": 1.974, "formation_energy_ev_per_atom": -3.237, "bulk_modulus_gpa": 106.925, "shear_modulus_gpa": 48.895, "failures": [], "structure_from_the_learned_potential": {"cubic_cell_side_angstrom": 10.753, "positions_angstrom": {"Al": [[4.157, 6.161, 7.786], [9.197, 3.111, 7.868], [2.104, 2.306, 10.312], [1.472, 4.477, 0.858], [6.727, 5.368, 8.639], [1.375, 1.852, 2.567], [7.412, 1.562, 5.927], [9.785, 5.863, 7.504], [2.861, 7.054, 10.639], [2.481, 7.8, 5.187], [1.578, 4.924, 8.388], [8.454, 9.825, 5.227], [5.067, 10.351, 6.608]], "O": [[6.789, 7.937, 0.137], [5.827, 1.185, 6.658], [8.579, 1.95, 1.4], [1.207, 8.597, 6.287], [10.044, 10.449, 4.612], [0.839, 0.224, 1.87], [10.483, 2.485, 3.319], [8.192, 9.224, 9.12], [8.347, 4.313, 0.807], [3.817, 2.309, 0.095], [4.527, 10.12, 8.236], [5.43, 9.709, 3.005], [4.621, 10.266, 0.294], [4.176, 7.579, 0.861], [0.449, 9.516, 8.605], [4.169, 7.61, 4.562], [9.646, 9.17, 2.036], [6.047, 2.371, 1.207], [2.97, 6.155, 9.127], [7.68, 3.02, 3.502], [1.498, 0.877, 4.228], [2.118, 0.599, 9.964], [3.34, 2.317, 5.678], [7.885, 8.576, 4.036], [8.254, 10.683, 6.827], [8.246, 5.339, 3.286], [9.023, 2.384, 6.201], [3.239, 4.494, 1.297], [4.619, 4.544, 5.037], [5.274, 4.746, 7.799], [5.666, 4.552, 2.528], [4.003, 10.408, 5.23], [10.35, 7.319, 3.521], [2.651, 3.15, 3.364], [9.759, 10.492, 10.519], [8.798, 8.15, 6.193], [3.272, 7.515, 6.964], [7.702, 3.816, 8.519], [2.362, 8.555, 9.83], [3.737, 2.102, 8.355], [0.589, 6.526, 8.089], [0.857, 3.248, 5.612], [1.436, 6.239, 0.542], [1.988, 9.012, 3.96], [10.675, 4.966, 1.901], [7.522, 0.519, 4.465], [6.117, 7.297, 2.535], [6.308, 4.99, 10.334], [9.533, 5.703, 5.791], [9.097, 1.866, 9.122], [6.166, 1.422, 9.523], [6.163, 9.03, 6.078], [7.263, 10.188, 1.234], [5.775, 7.019, 8.231], [10.339, 8.011, 10.588], [3.212, 1.179, 2.283], [1.895, 6.196, 4.728], [10.467, 4.297, 7.975], [6.762, 6.359, 4.981], [1.618, 3.913, 9.801], [1.253, 8.472, 1.658], [8.718, 6.971, 1.208], [0.24, 0.936, 7.096], [1.172, 2.703, 1.044], [2.807, 4.699, 7.094], [6.674, 3.29, 5.788], [5.197, 1.963, 3.566], [8.243, 6.359, 8.208]], "Ta": [[9.175, 3.567, 2.417], [5.815, 8.213, 4.2], [6.385, 4.51, 4.325], [4.22, 3.003, 1.846], [1.653, 8.102, 7.98], [3.543, 1.15, 4.231], [8.809, 6.855, 4.542], [10.664, 7.041, 1.533], [8.607, 8.959, 0.406], [4.429, 0.747, 9.53], [5.468, 8.874, 1.2], [0.01, 1.655, 5.437], [0.488, 9.699, 3.217]], "Zr": [[7.466, 2.77, 10.38], [6.989, 1.107, 2.553], [7.328, 8.172, 7.664], [0.97, 9.819, 10.748], [9.585, 10.751, 8.424], [6.956, 5.87, 1.229], [2.466, 4.423, 5.037], [4.767, 3.034, 6.901]]}}, "structure_relaxed_by_dft": {"cubic_cell_side_angstrom": 10.698, "positions_angstrom": {"Al": [[4.119, 6.099, 7.709], [9.156, 3.118, 7.817], [2.114, 2.331, 10.185], [1.454, 4.468, 0.844], [6.67, 5.328, 8.596], [1.372, 1.851, 2.528], [7.369, 1.528, 5.936], [9.72, 5.883, 7.473], [2.865, 7.019, 10.589], [2.485, 7.768, 5.164], [1.53, 4.932, 8.311], [8.421, 9.767, 5.233], [5.011, 10.266, 6.592]], "O": [[6.763, 7.883, 0.087], [5.762, 1.154, 6.635], [8.541, 1.913, 1.389], [1.271, 8.653, 6.27], [10.006, 10.385, 4.628], [0.837, 0.241, 1.84], [10.44, 2.454, 3.293], [8.157, 9.197, 9.091], [8.313, 4.29, 0.787], [3.81, 2.338, 0.075], [4.446, 10.019, 8.203], [5.384, 9.684, 3.003], [4.584, 10.215, 0.306], [4.203, 7.486, 0.854], [0.471, 9.475, 8.578], [4.14, 7.507, 4.474], [9.633, 9.109, 2.039], [6.016, 2.343, 1.21], [2.912, 6.187, 9.031], [7.633, 2.989, 3.482], [1.485, 0.848, 4.182], [2.142, 0.603, 9.912], [3.289, 2.272, 5.621], [7.854, 8.531, 4.044], [8.195, 10.644, 6.818], [8.186, 5.302, 3.253], [8.981, 2.368, 6.172], [3.22, 4.522, 1.293], [4.575, 4.488, 5.013], [5.221, 4.685, 7.772], [5.631, 4.531, 2.504], [3.964, 10.285, 5.215], [10.313, 7.27, 3.527], [2.615, 3.131, 3.31], [9.714, 10.455, 10.485], [8.754, 8.095, 6.201], [3.3, 7.47, 6.875], [7.651, 3.795, 8.451], [2.404, 8.544, 9.805], [3.63, 2.088, 8.314], [0.583, 6.547, 8.0], [0.837, 3.244, 5.573], [1.427, 6.225, 0.522], [2.022, 8.972, 3.929], [10.625, 4.941, 1.894], [7.479, 0.503, 4.464], [6.142, 7.296, 2.522], [6.253, 4.915, 10.284], [9.453, 5.644, 5.773], [9.064, 1.882, 9.079], [6.109, 1.408, 9.458], [6.125, 8.968, 6.065], [7.23, 10.105, 1.247], [5.721, 6.959, 8.184], [10.31, 7.979, 10.528], [3.214, 1.167, 2.248], [1.834, 6.181, 4.726], [10.415, 4.312, 7.939], [6.709, 6.314, 4.962], [1.615, 3.944, 9.732], [1.285, 8.433, 1.661], [8.677, 6.936, 1.199], [0.274, 0.967, 7.108], [1.181, 2.692, 0.997], [2.783, 4.683, 7.042], [6.644, 3.256, 5.787], [5.173, 1.978, 3.579], [8.186, 6.334, 8.214]], "Ta": [[9.131, 3.529, 2.389], [5.775, 8.178, 4.2], [6.35, 4.456, 4.312], [4.19, 3.012, 1.831], [1.717, 8.084, 7.952], [3.533, 1.089, 4.194], [8.75, 6.804, 4.517], [10.618, 7.013, 1.546], [8.57, 8.897, 0.392], [4.362, 0.725, 9.482], [5.46, 8.826, 1.193], [0.021, 1.625, 5.425], [0.511, 9.667, 3.208]], "Zr": [[7.412, 2.758, 10.31], [6.945, 1.09, 2.556], [7.27, 8.126, 7.663], [0.983, 9.776, 0.01], [9.557, 0.015, 8.409], [6.912, 5.838, 1.217], [2.427, 4.403, 4.984], [4.705, 2.995, 6.86]]}}, "run_times": ["melt and quench on the learned potential PET-MAD-S 1.6 (with VASP's single points, to correct its pressure), 6 runs (96 to 103 atoms): 7,172 to 8,355 s each on 4 vCPUs (AMD EPYC).", "r²SCAN+rVV10 relaxation in VASP, 6 runs (96 to 103 atoms): 369 to 937 s each on 16 vCPUs (AMD EPYC).", "r²SCAN response to a field in VASP, 4 runs (96 to 103 atoms): 1,118 to 2,186 s each on 16 vCPUs (AMD EPYC, Intel Xeon).", "r²SCAN+rVV10 force constants in VASP, 4 runs (96 to 103 atoms): 511 to 728 s each on 16 vCPUs (AMD EPYC, Intel Xeon).", "r²SCAN+rVV10 elastic constants in VASP, 6 runs (96 to 103 atoms): 882 to 1,330 s each on 16 vCPUs (AMD EPYC).", "HSE06 levels in VASP, 4 runs (96 to 103 atoms): 130 to 225 s each on 16 vCPUs (AMD EPYC, Intel Xeon).", "r²SCAN optical spectrum in VASP, 4 runs (96 to 103 atoms): 420 to 864 s each on 16 vCPUs (AMD EPYC, Intel Xeon)."]}